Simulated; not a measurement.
{"formula": "MgGa4O7", "space_group": "C2/c", "property": "electric field gradients and quadrupole couplings", "method": {"name": "r²SCAN", "program": "dft", "known_error": "In our tests on 74 crystals, 83 quadrupole couplings of various elements lay typically 10% from the measured ones, and within 25% four times in five, though small ones can be far off."}, "notes": ["The gradients are for atoms at rest. Vzz is the tensor's principal value of largest size. A coupling is the size of eQVzz/h, for the isotope's tabulated quadrupole moment Q (Stone, IAEA, INDC(NDS)-0833, 2021). A site's number counts its element's sites in the structure's order.", "The remaining notes are on the crystal's structure and ground state.", "The gap in r²SCAN is typically 20 to 30% too narrow, by our tests."], "caution": "Some of these results are doubtful; see the notes after them.", "structure": {"cell": {"a": 12.581, "b": 8.856, "c": 5.471, "beta": 104.97}, "sites": [["Mg", "4e", 0, 0.2194, 0.25], ["Ga", "8f", 0.1212, 0.4359, 0.7134], ["Ga", "8f", 0.1466, 0.0836, 0.832], ["O", "4e", 0, 0.4541, 0.25], ["O", "8f", 0.1014, 0.2414, 0.6141], ["O", "8f", 0.1053, 0.0849, 0.1302], ["O", "8f", 0.1994, 0.4363, 0.0553]], "relaxed_in": "r²SCAN", "starting_structure": "a guess, made by putting other elements into another crystal's structure, and relaxing or resizing it with learned potentials"}, "values": {"sites": {"Mg": {"Vzz_1e21_V_per_m2": -0.61, "asymmetry": 0.68, "isotope": "25Mg", "quadrupole_coupling_size_MHz": 2.93, "highest_NQR_line_MHz": 0.817}, "Ga1": {"Vzz_1e21_V_per_m2": -6.5, "asymmetry": 0.71, "Vzz_axis": "towards a neighbouring O", "isotope": "69Ga", "quadrupole_coupling_size_MHz": 26.9, "highest_NQR_line_MHz": 14.5}, "Ga2": {"Vzz_1e21_V_per_m2": 5.25, "asymmetry": 0.75, "Vzz_axis": "at 90° to its shortest bond (to O)", "isotope": "69Ga", "quadrupole_coupling_size_MHz": 21.7, "highest_NQR_line_MHz": 11.8}, "O1": {"Vzz_1e21_V_per_m2": -6.06, "asymmetry": 0.87, "isotope": "17O", "quadrupole_coupling_size_MHz": 3.75, "highest_NQR_line_MHz": 1.01}, "O2": {"Vzz_1e21_V_per_m2": 7.58, "asymmetry": 0.96, "isotope": "17O", "quadrupole_coupling_size_MHz": 4.69, "highest_NQR_line_MHz": 1.25}, "O3": {"Vzz_1e21_V_per_m2": -8.1, "asymmetry": 0.91, "isotope": "17O", "quadrupole_coupling_size_MHz": 5.02, "highest_NQR_line_MHz": 1.35}, "O4": {"Vzz_1e21_V_per_m2": -8.04, "asymmetry": 0.29, "isotope": "17O", "quadrupole_coupling_size_MHz": 4.97, "highest_NQR_line_MHz": 1.47}}}, "ground_state": {"method": "r²SCAN", "program": "dft", "energy_above_hull_meV_per_atom": 42, "magnetic_order": "none"}, "notes_on_the_results": {"notes": ["By Löwdin's projections, Ga1's p orbital along the axis of Vzz holds 0.43 electrons, and the two across it 0.41 each on average; Ga2's p orbital along the axis of Vzz holds 0.41 electrons, and the two across it 0.42 each on average. These counts move charge from anions to cations, so they compare only between sites with like neighbours, and to about 0.03 electron. So small an imbalance says little about the gradient.", "Where the asymmetry is near 1, Vzz's sign and axis say little."]}, "run_times": {"this_property": ["r²SCAN single point with electric field gradients (24 atoms, 147 k-points): 9 s on 16 vCPUs (AMD EPYC).", "r²SCAN single point (24 atoms, 147 k-points): 10 s on 16 vCPUs (AMD EPYC).", "Together these used 5.1 vCPU-minutes."]}}